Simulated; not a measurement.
{"formula": "PtBeSi", "space_group": "Pnma", "property": "optical response and colour of a metal", "method": {"name": "r²SCAN", "program": "dft", "known_error": "In our tests on 21 metals, its reflectance near 633 nm missed the measured one by 4 percentage points in the median, but by 19 to 28 in copper, TiN and AuAl₂, and in an earlier test by 38 in VN."}, "notes": ["The spectrum is that of independent particles, without local fields or spin–orbit coupling. The free electrons' damping isn't calculated, but taken as 0.1 eV. The transitions between bands are smeared by 0.1 eV, and their lifetimes, which would smooth peaks and dips, are left out.", "A reflectance is a flat surface's at normal incidence, and the colour is that of its mirror reflection in daylight. They and ε are means over polarisations. The film is free-standing and has that mean ε, and the sunlight is AM1.5G. The sphere is far smaller than the wavelength, and a value for a range is a mean over photon energy.", "The lowest plasmon is taken as the first energy at which ε₁ rises through zero with an ε₂ under 2, or under 5 if that zero is sharp. The strongest peak of energy loss can lie far higher. Over 8 eV ε₁ often grazes zero, so the plasmon can be many eV wide, and another zero could have counted. Its energy hasn't been tested against measurement."], "structure": {"cell": {"a": 8.155, "b": 3.873, "c": 5.019}, "sites": [["Pt", "4c", 0.0874, 0.25, 0.1784], ["Be", "4c", 0.3173, 0.25, 0.4421], ["Si", "4c", 0.3713, 0.25, 0.9703]], "relaxed_in": "r²SCAN", "starting_structure": "a calculated one from the Alexandria database"}, "values": {"unscreened_plasma_energy_of_free_electrons_eV": 2.94, "least_unscreened_plasma_energy_over_polarisations_eV": 2.33, "polarisation_of_plasmon_and_onset": "along b", "lowest_plasmon_eV": 20.78, "interband_onset_eV": null, "reflectance_percent": {"450 nm": 47, "550 nm": 48, "633 nm": 47, "650 nm": 47}, "permittivity_at_633_nm": {"ε1": 12, "ε2": 16}, "interband_ε2": {"0.5 eV": 15, "0.75 eV": 14, "1 eV": 17, "1.25 eV": 17, "1.5 eV": 20, "2 eV": 16, "3 eV": 14, "5 eV": 9.6}, "colour_CIELAB": {"L*": 75, "a*": -2, "b*": 2, "C*": 3}, "sunlight_absorbed_by_an_opaque_piece_percent": 52, "daylight_through_a_10_nm_film_percent": 22, "width_of_hyperbolic_range_eV": 0.03, "absorption_of_a_small_sphere_in_water_um2_per_um3": {"400 to 700 nm": 11, "700 to 1350 nm": 4.3}, "mean_interband_ε2_from_800_to_2500_nm": 16}, "ground_state": {"method": "r²SCAN", "program": "dft", "energy_above_hull_meV_per_atom": 21, "magnetic_order": "none"}, "notes_on_the_results": {"notes": ["The free electrons' plasma energy is 2.94 eV (2.3 along a, 3.5 along b and 2.8 along c). The plasmon is given for light polarised along b, where the crystal conducts best. That polarisation's ε₁ first rises through zero at 0.78 eV, but with an ε₂ of 16 that is too damped to count as a plasmon. The lowest zero that is sharp, or has little loss, is the plasmon at 20.78 eV.", "Up to 8 eV, the mean ε₂ of the transitions between bands has local peaks of 20 at 1.5 eV and 21 at 2.3 eV. For light polarised along b, the ε₂ of the transitions between bands is already over 1 at 0.3 eV, the lowest energy that is looked at, so no onset is given. A clear window, in which it stays under 1 just above the plasmon, is looked for only where the plasmon lies under 5 eV.", "At 633 nm, depending on the polarisation, it reflects 47% along a, 48% along b and 46% along c, a contrast of 2 points.", "The absorption of a small sphere of it in water has no strong, clear peak between 0.5 and 5 eV, but rises to 42 μm² per μm³ by 5 eV. The sphere's plasmon needs ε₁ near −3.5 and a small ε₂.", "From 6.01 eV to 8 eV, the highest that is looked at, ε₁ is negative for one polarisation and positive for another, and that is the widest of several such stretches. But to count as hyperbolic it has to be larger in size than ε₂ in both, and no such range is 0.05 eV wide. Within that stretch it comes nearest at 7.44 eV, where ε is −1.9 + 7.9i along a, 0.74 + 7.0i along b and −0.60 + 5.9i along c."]}, "run_times": {"this_property": ["r²SCAN single point with independent-particle optics (12 atoms, 378 k-points, 189-point k-mesh for the optics, 119 bands, k·p interpolation between the k-points): 1.9 min on 4 vCPUs (Intel Xeon)."]}}